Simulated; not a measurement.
{"formula": "Au6GaAl", "space_group": "I4/mmm", "property": "optical response and colour of a metal", "method": {"name": "r²SCAN", "program": "dft", "known_error": "In our tests on 21 metals, its reflectance near 633 nm missed the measured one by 4 percentage points in the median, but by 19 to 28 in copper, TiN and AuAl₂, and in an earlier test by 38 in VN."}, "notes": ["The spectrum is that of independent particles, without local fields or spin–orbit coupling. The free electrons' damping isn't calculated, but taken as 0.1 eV. The transitions between bands are smeared by 0.1 eV, and their lifetimes, which would smooth peaks and dips, are left out.", "A reflectance is a flat surface's at normal incidence, and the colour is that of its mirror reflection in daylight. They and ε are means over polarisations. The film is free-standing and has that mean ε, and the sunlight is AM1.5G. The sphere is far smaller than the wavelength, and a value for a range is a mean over photon energy.", "r²SCAN puts the filled d bands of Au too high, so any transitions from them begin too low, in a true metal by some tenths of an eV.", "The lowest plasmon is taken as the first energy at which ε₁ rises through zero with an ε₂ under 2, or under 5 if that zero is sharp."], "structure": {"cell": {"a": 4.967, "c": 11.201}, "sites": [["Au", "4e", 0, 0, 0.2552], ["Au", "8g", 0, 0.5, 0.1212], ["Ga", "2a", 0, 0, 0], ["Al", "2b", 0, 0, 0.5]], "relaxed_in": "r²SCAN", "starting_structure": "a calculated one from the Alexandria database"}, "values": {"unscreened_plasma_energy_of_free_electrons_eV": 7.59, "least_unscreened_plasma_energy_over_polarisations_eV": 6.8, "polarisation_of_plasmon_and_onset": "across c", "lowest_plasmon_eV": null, "interband_onset_eV": null, "reflectance_percent": {"450 nm": 50, "550 nm": 63, "633 nm": 73, "650 nm": 74}, "permittivity_at_633_nm": {"ε1": -12, "ε2": 11}, "interband_ε2": {"0.5 eV": 90, "0.75 eV": 39, "1 eV": 21, "1.25 eV": 14, "1.5 eV": 12, "2 eV": 9.7, "3 eV": 10, "5 eV": 4.8}, "plasmonic_quality_−ε1/ε2_at_633_nm": 1.2, "colour_CIELAB": {"L*": 84, "a*": 3, "b*": 12, "C*": 12}, "sunlight_absorbed_by_an_opaque_piece_percent": 25, "daylight_through_a_10_nm_film_percent": 36, "width_of_hyperbolic_range_eV": 0.0, "absorption_of_a_small_sphere_in_water_um2_per_um3": {"400 to 700 nm": 22, "700 to 1350 nm": 2.7}, "mean_interband_ε2_from_800_to_2500_nm": 30}, "ground_state": {"method": "r²SCAN", "program": "dft", "energy_above_hull_meV_per_atom": 80, "magnetic_order": "none"}, "notes_on_the_results": {"notes": ["The free electrons' plasma energy is 7.59 eV (8.0 across c and 6.8 along c). The plasmon is given for light polarised across c, where the crystal conducts best. That polarisation's ε₁ first rises through zero at 9.01 eV, but with an ε₂ of 3.0 that is too damped to count as a plasmon. With such a loss a zero counts only if its width is under a fifth of its energy, and this one's width is more than that energy. That polarisation has no plasmon up to 22 eV.", "For light polarised across c, the ε₂ of the transitions between bands is already over 1 at 0.3 eV, the lowest energy that is looked at, so no onset is given.", "At 633 nm, depending on the polarisation, it reflects 72% across c and 74% along c, a contrast of 2 points.", "The absorption of a small sphere of it in water has no strong, clear peak between 0.5 and 5 eV, but rises to 94 μm² per μm³ by 5 eV. The sphere's plasmon needs ε₁ near −3.5 and a small ε₂.", "From 2.60 eV to 3.40 eV, ε₁ is negative for one polarisation and positive for another, and that is the widest of several such stretches. But to count as hyperbolic it has to be larger in size than ε₂ in both, and no such range is 0.05 eV wide. Within that stretch it comes nearest at 2.76 eV, where ε is −5.5 + 10i across c and 1.9 + 9.1i along c.", "The remaining notes are on the crystal's structure and ground state.", "The crystal's relaxation began in space group Fmmm with 8 atoms in the primitive cell, and ended within 0.03 Å of the higher symmetry of space group I4/mmm."]}, "run_times": {"this_property": ["r²SCAN single point with independent-particle optics (8 atoms, 432 k-points, 109 bands, k·p interpolation between the k-points): 58 s on 4 vCPUs (AMD EPYC)."]}}